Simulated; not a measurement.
{"series": "Crystals of M2(C4H7O2)2(Et)4 (C4H7O2 is CC(=O)C(C)[O-]; Et is C[CH2-])", "what_changes": "the metal M, or the crystal's form", "about": "These values are gathered from the members' own records, and the series may have further members that aren't given here. A pair of members is compared in the methods that have both. The methods disagree on it if two put it in opposite orders, each by more than any stated margin, and it's otherwise too close to tell if one is within that margin. Signs are counted likewise. A percentage is null where the mean size is within the margin. Agreement between methods doesn't show that they're right.", "quantities": [{"quantity": "the static energy of sublimation, in kJ/mol", "methods_and_checks": ["Plane-wave PAW DFT in VASP 6.6.1, at 520 eV, without spin–orbit coupling. rev-vdW-DF2 relaxed the crystal, with its cell and in its starting symmetry unless a mode at Γ proved clearly unstable, and the free molecule. r²SCAN-D4, r²SCAN+rVV10 and, in all but the dearest crystals, PBE0-D4 are single points on those structures. The compound is taken to stay this crystal and to evaporate whole: melting, other crystal forms, the loss of a ligand and decomposition weren't calculated, so a value doesn't show that it can be sublimed. In a check against measurements, rev-vdW-DF2 met our marks for enthalpies and temperatures, but missed our mark for changes between like compounds. They're mostly halides, carbonyls, cyclopentadienyls and β-diketonates, with no amide or alkoxide. Some vibrations, single points and gases' shapes were redone after its first scores. On 69 measured crystals the enthalpy's mean error was 13% in rev-vdW-DF2, 13% in r²SCAN-D4, 19% in r²SCAN+rVV10 and 11% in PBE0-D4, with biases of +8%, +3%, +17% and +3%. Part of that is the measurements', as two of one compound differ by 13% on average, in the 39 that have several. In rev-vdW-DF2 the change between 92 like pairs was off by 14 kJ/mol (81% of its mean size), with the right sign in 40 of the 53 changes of 10 kJ/mol or more. On 29, the kelvins at which a measured pressure is reached were off by 8%, 12%, 8% and 12%, in that order of methods, and the pressures by a mean 1.0, 1.6, 1.0 and 1.7 powers of ten. For the 16 metal-organics, hypothetical packings included, log10 of the calculated pressure over the measured one averaged +1.2, +1.9, +0.1 and +2.4, and 9 M(acac)3's entropies of sublimation were 12 to 20% too high, which r²SCAN+rVV10's high enthalpies offset. Hypothetical packings were off by 24% in 25 enthalpies and 15% in 6 temperatures, in rev-vdW-DF2. The worst temperature, ZrBr4's, was off by -44%."], "members": [{"member": "Al2(C4H7O2)2(Et)4 in P-1, COD 7027569", "rev-vdW-DF2": 152.6, "r²SCAN-D4": 140.1, "r²SCAN+rVV10": 157.0, "PBE0-D4": 132.5}, {"member": "Ga2(C4H7O2)2(Et)4 in P-1, hypothetical, packed as its analogue in COD 7027569", "rev-vdW-DF2": 134.2, "r²SCAN-D4": 124.8, "r²SCAN+rVV10": 138.1, "PBE0-D4": 122.6}], "agreement": {"margin": 2.0, "all methods": {"on_each_member's_sign": {"agree": 2, "disagree": 0}, "on_each_pair's_order": {"agree": 1, "disagree": 0}}, "r²SCAN-D4 against rev-vdW-DF2": {"on_each_member's_sign": {"agree": 2, "disagree": 0}, "on_each_pair's_order": {"agree": 1, "disagree": 0}, "mean_difference": -10.9, "mean_absolute_difference_as_percent_of_the_mean_size": 7.6, "mean_absolute_difference_in_changes_between_members_as_percent_of_their_mean_size": 16.8}, "r²SCAN+rVV10 against rev-vdW-DF2": {"on_each_member's_sign": {"agree": 2, "disagree": 0}, "on_each_pair's_order": {"agree": 1, "disagree": 0}, "mean_difference": 4.15, "mean_absolute_difference_as_percent_of_the_mean_size": 2.9, "mean_absolute_difference_in_changes_between_members_as_percent_of_their_mean_size": 2.7}, "PBE0-D4 against rev-vdW-DF2": {"on_each_member's_sign": {"agree": 2, "disagree": 0}, "on_each_pair's_order": {"agree": 1, "disagree": 0}, "mean_difference": -15.8, "mean_absolute_difference_as_percent_of_the_mean_size": 11.1, "mean_absolute_difference_in_changes_between_members_as_percent_of_their_mean_size": 46.2}}}]}